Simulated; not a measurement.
{"formula": "Mn3Rh4Ga", "space_group": "I4/mmm", "property": "magnetic ground state among collinear orders", "method": {"name": "r²SCAN", "program": "dft", "known_error": "On metals of V to Ni other than oxides and halides in our tests, it told rightly whether a magnet has a net moment or is an antiferromagnet in 82 of 96, made strong magnets' net moments 14% too large on average, and gave moments to 13 of 22 that have no magnetic order. Its competing phases and elements may have used any of our builds. Put on one zero, their energies agreed within 0.13 meV per atom in nine of ten, but about one magnetic run in fifty ended in another state."}, "notes": ["The moments are spins alone, and a site's is that within a sphere whose radius is about 0.4 of its atom's shortest bond.", "A label such as Mn1 counts that element's sites, in the structure's order.", "Plain r²SCAN's moments in the antiferromagnetic metals that we tested were about right where the measured ones are large, but 1 to 2 μB too high where those are about 2 μB or less. Plain r²SCAN also gives moments, small or large, to many metals that have no magnetic order.", "r²SCAN's large moments on Mn made several metals' volumes over 5% too large in our tests."], "caution": "Some of these results are doubtful; see the notes after them.", "values": {"magnetic_order": "antiferromagnetic", "kind_of_order_is_decided_in_this_method": true, "net_moment_μB_per_formula_unit": 0.0, "site_moments_μB": {"Mn1": [3.85, -3.85], "Mn2": [3.92, -3.92], "Rh": [0.28, -0.28, 0.15, -0.15]}, "list_of_orders": [{"order": "the ground state's order (spins opposed in half of the Mn2–Mn2 pairs at 3.02 Å, none of the Mn1–Mn2 pairs at 3.03 Å and half of the Mn1–Mn1 pairs at 4.26 Å)", "energy_meV_per_magnetic_atom": -18.3}, {"order": "spins opposed in half of the Mn2–Mn2 pairs at 3.02 Å, all of the Mn1–Mn2 pairs at 3.03 Å and half of the Mn1–Mn1 pairs at 4.26 Å", "energy_meV_per_magnetic_atom": -6.3}, {"order": "parallel spins", "energy_meV_per_magnetic_atom": 0}, {"order": "spins opposed in all of the Mn2–Mn2 pairs at 3.02 Å, none of the Mn1–Mn2 pairs at 3.03 Å and none of the Mn1–Mn1 pairs at 4.26 Å", "energy_meV_per_magnetic_atom": 24}]}, "structure": {"cell": {"a": 4.243, "c": 12.3}, "sites": [["Mn", "2a", 0, 0, 0], ["Mn", "4e", 0, 0, 0.2501], ["Rh", "8g", 0, 0.5, 0.1226], ["Ga", "2b", 0, 0, 0.5]], "relaxed_in": "r²SCAN", "starting_structure": "a calculated one from the Alexandria database"}, "ground_state": {"method": "r²SCAN", "program": "dft", "energy_above_hull_meV_per_atom": 2}, "notes_on_the_results": {"notes": ["By their coarse meshes of k-points, the list's energies can be several meV off.", "Spins are opposed in half of the Mn2–Mn2 pairs at 3.00 Å and in none of the Mn1–Mn2 pairs at 3.08 Å. The spins form (101) layers 1.0 to 2.0 Å apart, three up and three down.", "This is the lowest state found from 11 collinear starts. The list's distances and energies, per Mn, are from rougher runs with fewer k-points, on the structure relaxed from parallel spins. With the two compared states relaxed and with the full k-points, this state lies 22 meV per Mn below parallel spins. The list leaves out further states, from +18.0 up.", "In its magnetic order, a distortion strains the crystal by up to 0.4%, which is averaged out in the structure that is given."]}}